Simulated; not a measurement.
{"formula": "CaPd3F9", "space_group": "Cc", "property": "altermagnetism and spin splitting", "method": {"name": "r²SCAN", "program": "dft", "known_error": "Its classing of a given order agreed with a second analysis for all 137 antiferromagnets in our tests, and r²SCAN overstated the largest splitting by 40% in the one metal that we set against photoemission (Yang et al., arXiv:2405.12575)."}, "notes": ["These values belong to the calculated collinear order, which may well not be the real one, and another order would have others.", "The remaining notes are on the crystal's structure and ground state.", "r²SCAN can choose the wrong magnetic order, or give one to a crystal that really has none."], "caution": "The crystal's structure or ground state is in some doubt; see the notes after the results.", "structure": {"cell": {"a": 16.417, "b": 4.981, "c": 11.683, "beta": 128.84}, "sites": [["Ca", "4a", 0, 0.1899, 0], ["Pd", "4a", 0.1072, 0.2924, 0.4019], ["Pd", "4a", 0.2497, 0.0762, 0.2641], ["Pd", "4a", 0.3819, 0.2529, 0.1188], ["F", "4a", 0.018, 0.4317, 0.7207], ["F", "4a", 0.08, 0.4317, 0.5409], ["F", "4a", 0.1229, 0.094, 0.2497], ["F", "4a", 0.158, 0.05, 0.0494], ["F", "4a", 0.2498, 0.4564, 0.0197], ["F", "4a", 0.3409, 0.1093, 0.4777], ["F", "4a", 0.3758, 0.0866, 0.2737], ["F", "4a", 0.3915, 0.3848, 0.9704], ["F", "4a", 0.4708, 0.4536, 0.7975]], "relaxed_in": "r²SCAN", "starting_structure": "a calculated one from the Alexandria database"}, "values": {"is_altermagnet": true, "largest_spin_moment_within_a_sphere_μB": 1.23, "wave_type": "d", "mean_splitting_in_the_top_1_eV_of_filled_states_eV": 0.015, "mean_splitting_in_the_bottom_1_eV_of_empty_states_eV": 0.025, "largest_splitting_in_those_filled_states_eV": 0.121, "is_clearly_below_other_sorts_of_order": null, "best_other_order_less_best_altermagnet_meV_per_magnetic_atom": 3.9}, "ground_state": {"method": "r²SCAN", "program": "dft", "energy_above_hull_meV_per_atom": 98, "magnetic_order": "antiferromagnetic"}, "notes_on_the_results": {"notes": ["In the calculated order, spins are opposed in all of the Pd1–Pd3 pairs at 3.81 Å and in all at 4.06 Å. An element's sites are numbered as they come in the structure. The real crystal's pattern can be another.", "It is an altermagnet, of d-wave type. No translation or inversion takes one spin's atoms to the other's, but a glide reflection does. So the two spins' bands are split, with a sign that changes across two surfaces through Γ. Of the orders that were searched, the best that isn't an altermagnet lies 4.3 meV per magnetic atom higher. That compares the best order of each sort on the structure and k-points of the search's rougher runs, and so leaves out what each gains by relaxing. An order that alternates from cell to cell is no altermagnet. For each of the 5 distinct ways to double the cell, the one that is most like this order was also run, with no atom moved from this order's own relaxed structure. The lowest of those, which alternates across the (100) planes, lies 3.9 meV per magnetic atom higher. The energy that is given for the best other order counts the lowest of the doubled cells too.", "The splittings leave out spin–orbit coupling, and are between each band and the same band of the other spin at its k-point. A mean splitting is over a mesh of 251 k-points that is skewed to keep off the planes where symmetry allows no splitting. The largest splitting found in the top 1 eV of the filled states is 0.12 eV, between −1.02 and −0.89 eV from the valence top, at a point near k = (0.6, 0.47, −0.6). Bands are paired in order of energy, which understates a splitting where they cross. Here k is in the reciprocal axes of the conventional cell.", "The remaining notes are on the crystal's structure and ground state.", "The crystal's relaxation moved far from the starting structure.", "Without a U, the gap in r²SCAN of a compound with moments on an open d shell can be several times too narrow."]}, "run_times": {"this_property": ["r²SCAN single point with band energies (26 atoms, 120 k-points, bands at 125 k-points, spin-polarised): 3.5 min on 16 vCPUs (Intel Xeon).", "r²SCAN single point, 6 runs (spin-polarised): from 74 s (26 atoms, 80 k-points) to 2.6 min (52 atoms, 40 k-points) on 16 vCPUs (Intel Xeon), summing to 12 min.", "Together these used 4.2 vCPU-hours."]}}